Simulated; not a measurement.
{"material": "amorphous SiO₂/largely crystalline HfO₂ with an oxide layer of 50% Ca and 50% Sm", "family": "dipole layers between amorphous silica and largely crystalline hafnia", "design": {"dopant": "Sm", "codopant": "Ca", "share": 50}, "added_cations_1e14_per_cm2": {"Ca": 3.63, "Sm": 3.63}, "method": "Learned potentials made this structure. NEP89 quenched the two films, and PET-MAD relaxed them, and then, with every mass set to 25 u, melted the middle of the stack at 5000 K, held it at 3200 K for 4.5 ps, cooled it to 1400 K in 9 ps and then to 100 K, and relaxed it. r²SCAN in our DFT code at 500 eV (PAW, Γ point, dipole correction) then relaxed it for up to 12 steps, towards 0.12 eV/Å. Atoms tagged 0 stayed where the potentials put them, and those tagged 2 moved as one body. The undoped stacks' and crystalline oxides' values were calculated beforehand in our DFT code, with the same PAW files. A threshold shift is the vacuum step of a blank, which is the same stack with a layer of HfO₂, less this stack's. The learned potential is poor for open 4f shells, so it melted Y in place of Sm, and only the DFT relaxation tells the two apart. There Sm is trivalent, with its 4f electrons held in the core, so their levels are left out of the gap.", "check_against_measurements": "This method missed its check: for six elements, differences between mean shifts were 0.32 V off, where 0.25 was allowed and predicting no change gives 0.44. That supports a large change's direction, and not its size. The other quantities are unchecked. No measured shift was compared for Ca. No measured shift was compared for Sm.", "limits": "There is no silicon channel, gate metal or fixed charge, and the layer was put at the interface by hand. The potentials have no explicit long-range electrostatics. PET-MAD's energies favour large dipoles more than r²SCAN's do, so it probably exaggerates differences between layers. The slab's free faces can set its gap. The melt's height is fixed by an assumed volume for each oxide, which the added thickness mostly repeats.", "note": "This is one small glass. Its step scatters from glass to glass by 0.6 to 1.2 V, depending on the layer, so only the mean of many is a prediction. A state's shares are as our DFT code divides it among the atoms, and another division would give other shares.", "caution": "Some of these results are doubtful; see the notes after them.", "zero_of_the_shifts": "The blank only adds HfO₂ to HfO₂, which should shift nothing, yet its vacuum step lies 0.26 ± 0.05 V from that of the stack with no layer, for an unknown cause. So the zero of these shifts is unsure by about that much, and those from the blank were mostly more negative than the measured ones.", "threshold_shift_of_all_cells_V": {"mean": -0.645, "standard_error": 0.078, "cells": 128, "mean_from_the_stack_with_no_layer": -0.38}, "r2SCAN": {"vacuum_step_hafnia_less_silica_eV": -0.297, "slab_gap_eV": 4.048, "highest_filled_state_shares": {"O": 0.94, "Si": 0.01, "Hf": 0.01, "Sm": 0.04, "Ca": 0.01}, "lowest_empty_state_shares": {"O": 0.55, "Si": 0.1, "Hf": 0.32, "Sm": 0.01, "Ca": 0.02}, "threshold_shift_V": -1.399, "largest_force_left_eV_per_angstrom": 0.288, "dopants": {"Ca": {"effective_coordination_number": 4.82, "oxygen_bond_angstrom": 2.365, "share_of_its_oxygens_on_Si": 0.37, "share_of_its_oxygens_on_Hf": 0.63}, "Sm": {"effective_coordination_number": 5.39, "oxygen_bond_angstrom": 2.338, "share_of_its_oxygens_on_Si": 0.37, "share_of_its_oxygens_on_Hf": 0.63}}, "Si_O_Si_bridges": 43, "oxygens_on_one_Si": 10, "O_O_bonds": 0}, "structure_from_the_learned_potentials": {"cell_angstrom": [10.5, 10.5, 29.0], "elements": "O O O O O Si Si O O O O O O O Si O O Si O O O Si Si Si Si O O Si O O O Si O Si O O O O O O O Si O O O Si O Si O O Si Si O O Si O Si O O Si Si O O O Si O Si O O Si O Si O O O O Hf Hf O Hf Hf O O O O O O O O Hf O O Hf Hf O Hf O Hf Hf O O O Hf O Hf Hf O Hf O Hf O O O O Hf O Hf Hf O Hf O Hf O Hf O O O O O O O O O O O O O O O Hf Hf Hf O O Sm Sm O Ca O O Sm Ca O O O O O Ca Ca O Sm O", "tags": "000100001100000111100001011101001111100100100110101111101101001110011110211212212211111222212122211111211222112122121222111211122212112221212112111111111111111111", "positions_angstrom": [[8.595, 2.858, 5.236], [7.49, 2.323, 7.546], [4.572, 2.184, 7.83], [5.219, 5.194, 11.923], [8.938, 7.068, 8.487], [7.246, 3.088, 6.137], [4.482, 1.883, 6.241], [7.182, 4.684, 6.42], [8.386, 1.926, 11.541], [4.335, 0.089, 9.72], [0.291, 10.341, 7.9], [3.583, 8.041, 5.784], [9.866, 8.601, 6.194], [5.073, 6.066, 6.348], [10.054, 2.414, 5.838], [9.272, 4.208, 12.277], [2.826, 6.526, 11.956], [4.514, 1.669, 9.407], [3.245, 2.402, 10.118], [5.875, 2.416, 5.557], [7.478, 7.368, 6.386], [3.532, 6.531, 6.388], [8.811, 2.454, 8.468], [5.658, 8.877, 14.659], [6.568, 6.095, 6.923], [8.788, 3.588, 9.626], [1.759, 0.394, 9.846], [1.878, 1.75, 10.774], [2.935, 6.519, 7.909], [3.508, 4.929, 9.959], [10.207, 0.818, 5.5], [3.209, 9.513, 6.372], [2.854, 4.038, 12.614], [10.059, 9.024, 11.775], [0.03, 10.297, 12.608], [2.218, 1.253, 12.256], [8.922, 1.1, 9.298], [2.65, 5.409, 5.574], [6.499, 6.269, 8.544], [5.975, 2.085, 10.09], [4.184, 0.282, 5.996], [2.167, 3.931, 6.115], [1.268, 6.116, 9.786], [8.343, 9.506, 8.013], [10.048, 2.59, 7.448], [7.671, 6.937, 9.602], [6.07, 2.35, 12.618], [9.527, 10.202, 8.91], [7.801, 5.9, 10.784], [0.786, 3.398, 5.412], [3.631, 5.1, 11.712], [1.208, 0.641, 13.397], [9.874, 9.35, 10.204], [2.589, 8.47, 10.309], [1.788, 7.202, 10.933], [2.064, 4.099, 7.75], [2.91, 9.8, 9.484], [5.047, 10.398, 14.525], [1.741, 9.798, 5.776], [9.437, 3.138, 11.142], [8.673, 8.107, 7.218], [3.147, 9.31, 7.974], [0.56, 7.756, 11.839], [6.265, 8.387, 13.157], [7.092, 8.914, 11.841], [3.262, 2.797, 5.711], [2.335, 5.307, 8.82], [6.985, 8.259, 10.332], [6.71, 10.463, 11.636], [6.831, 1.555, 11.457], [8.607, 8.568, 12.332], [0.245, 10.005, 6.31], [3.933, 2.698, 23.697], [5.265, 2.652, 20.064], [3.368, 5.492, 15.506], [1.492, 2.697, 23.758], [8.875, 1.1, 19.604], [2.641, 4.447, 23.332], [9.141, 7.946, 21.744], [0.823, 9.65, 18.374], [0.053, 6.196, 22.234], [9.182, 9.702, 23.694], [8.202, 6.044, 18.785], [3.031, 5.927, 18.87], [10.058, 8.009, 18.061], [0.768, 6.318, 16.507], [2.157, 0.618, 18.968], [9.181, 2.701, 23.696], [6.74, 2.699, 23.751], [2.64, 0.946, 23.331], [6.421, 0.949, 21.933], [4.016, 2.444, 15.126], [7.887, 4.448, 23.325], [4.361, 4.487, 19.483], [1.492, 9.695, 23.756], [0.054, 2.698, 22.228], [9.144, 0.955, 21.74], [1.225, 2.513, 18.469], [4.03, 1.092, 19.549], [4.908, 7.836, 17.765], [8.881, 3.909, 17.289], [1.652, 2.395, 16.548], [2.64, 7.945, 23.334], [6.706, 9.032, 15.919], [1.13, 6.412, 18.414], [5.303, 6.199, 22.224], [6.417, 4.449, 21.934], [7.888, 7.948, 23.326], [7.437, 0.655, 18.269], [5.697, 1.769, 14.453], [3.893, 0.949, 21.746], [5.275, 4.636, 17.742], [6.741, 6.199, 23.749], [3.934, 9.701, 23.703], [8.865, 7.767, 19.653], [3.892, 7.953, 21.747], [3.984, 7.764, 19.547], [7.89, 0.949, 23.323], [1.169, 0.948, 21.942], [0.056, 9.696, 22.227], [10.374, 6.245, 20.133], [9.209, 4.4, 19.381], [10.198, 0.976, 17.989], [5.303, 2.698, 22.225], [4.703, 0.629, 17.659], [7.256, 8.695, 19.173], [10.4, 2.549, 20.102], [1.167, 4.449, 21.946], [1.494, 6.196, 23.764], [3.936, 6.199, 23.7], [9.994, 9.726, 20.082], [6.742, 9.699, 23.752], [2.035, 8.228, 19.236], [4.826, 9.694, 19.942], [9.138, 4.454, 21.741], [3.89, 4.453, 21.744], [9.182, 6.198, 23.705], [7.936, 2.883, 19.634], [1.169, 7.943, 21.945], [6.199, 9.617, 17.814], [5.302, 9.7, 22.228], [5.012, 6.172, 16.323], [1.806, 9.358, 16.722], [6.419, 7.95, 21.935], [2.966, 0.577, 16.049], [7.807, 5.649, 13.116], [7.23, 2.08, 15.549], [6.094, 4.513, 10.088], [0.472, 2.594, 10.754], [5.19, 6.238, 20.18], [8.879, 5.995, 16.405], [9.526, 2.101, 15.902], [0.598, 1.893, 14.206], [6.704, 5.797, 15.386], [2.993, 2.979, 19.207], [9.289, 6.128, 14.386], [0.618, 4.443, 18.532], [2.096, 7.697, 15.119], [6.753, 2.847, 17.675], [4.483, 7.861, 15.06], [2.343, 3.753, 14.698], [2.071, 10.108, 14.269]]}, "structure_after_r2SCAN": {"cell_angstrom": [10.5, 10.5, 29.0], "elements": "O O O O O Si Si O O O O O O O Si O O Si O O O Si Si Si Si O O Si O O O Si O Si O O O O O O O Si O O O Si O Si O O Si Si O O Si O Si O O Si Si O O O Si O Si O O Si O Si O O O O Hf Hf O Hf Hf O O O O O O O O Hf O O Hf Hf O Hf O Hf Hf O O O Hf O Hf Hf O Hf O Hf O O O O Hf O Hf Hf O Hf O Hf O Hf O O O O O O O O O O O O O O O Hf Hf Hf O O Sm Sm O Ca O O Sm Ca O O O O O Ca Ca O Sm O", "tags": "000100001100000111100001011101001111100100100110101111101101001110011110211212212211111222212122211111211222112122121222111211122212112221212112111111111111111111", "positions_angstrom": [[8.595, 2.858, 5.236], [7.49, 2.323, 7.546], [4.572, 2.184, 7.83], [5.106, 5.034, 11.931], [8.938, 7.068, 8.487], [7.246, 3.088, 6.137], [4.482, 1.883, 6.241], [7.182, 4.684, 6.42], [8.405, 2.058, 11.56], [4.441, 0.021, 9.7], [0.291, 10.341, 7.9], [3.583, 8.041, 5.784], [9.866, 8.601, 6.194], [5.073, 6.066, 6.348], [10.054, 2.414, 5.838], [9.576, 4.3, 12.158], [2.773, 6.403, 12.024], [4.601, 1.607, 9.393], [3.36, 2.323, 10.161], [5.875, 2.416, 5.557], [7.478, 7.368, 6.386], [3.532, 6.531, 6.388], [8.811, 2.454, 8.468], [5.802, 8.274, 14.457], [6.568, 6.095, 6.923], [8.861, 3.597, 9.602], [1.853, 0.318, 9.89], [1.961, 1.707, 10.787], [2.935, 6.519, 7.909], [3.437, 4.871, 9.966], [10.207, 0.818, 5.5], [3.209, 9.513, 6.372], [2.69, 3.895, 12.567], [10.111, 8.976, 11.693], [-0.065, 10.332, 12.432], [2.221, 1.206, 12.289], [8.915, 1.095, 9.316], [2.65, 5.409, 5.574], [6.499, 6.269, 8.544], [6.098, 1.984, 10.011], [4.184, 0.282, 5.996], [2.167, 3.931, 6.115], [1.273, 6.143, 9.764], [8.343, 9.506, 8.013], [10.048, 2.59, 7.448], [7.683, 6.9, 9.56], [5.974, 2.162, 12.523], [9.527, 10.202, 8.91], [7.816, 5.888, 10.751], [0.786, 3.398, 5.412], [3.537, 4.939, 11.721], [1.111, 0.559, 13.319], [9.889, 9.267, 10.13], [2.75, 8.386, 10.333], [1.861, 7.161, 10.932], [2.064, 4.099, 7.75], [3.004, 9.739, 9.51], [5.132, 9.761, 14.322], [1.741, 9.798, 5.776], [9.562, 3.157, 11.098], [8.673, 8.107, 7.218], [3.147, 9.31, 7.974], [0.642, 7.762, 11.806], [6.386, 7.994, 12.91], [7.18, 8.789, 11.74], [3.262, 2.797, 5.711], [2.335, 5.307, 8.82], [7.048, 8.271, 10.209], [6.918, 10.384, 11.711], [6.91, 1.5, 11.422], [8.694, 8.401, 12.252], [0.245, 10.005, 6.31], [4.369, 1.588, 23.364], [5.686, 1.595, 19.708], [3.778, 4.825, 15.348], [1.927, 1.587, 23.425], [9.238, -0.142, 19.229], [3.076, 3.336, 22.999], [9.576, 6.836, 21.41], [1.262, 8.501, 17.952], [0.488, 5.086, 21.9], [9.617, 8.592, 23.361], [8.55, 5.048, 18.622], [3.451, 4.86, 18.581], [10.497, 6.797, 17.676], [1.231, 4.837, 16.185], [2.67, -0.5, 18.354], [9.616, 1.591, 23.363], [7.175, 1.589, 23.418], [3.075, -0.164, 22.998], [6.856, -0.161, 21.6], [4.234, 1.786, 15.096], [8.322, 3.338, 22.992], [4.765, 3.43, 19.14], [1.927, 8.585, 23.423], [0.49, 1.588, 21.894], [9.579, -0.155, 21.407], [1.581, 1.396, 18.227], [4.42, 0.051, 19.262], [5.534, 6.866, 17.551], [9.19, 2.876, 17.115], [1.879, 1.451, 16.315], [3.076, 6.835, 23.0], [6.964, 8.362, 15.598], [1.568, 5.245, 18.111], [5.738, 5.089, 21.89], [6.852, 3.339, 21.601], [8.323, 6.838, 22.992], [8.012, -0.222, 17.567], [5.801, 1.17, 14.226], [4.328, -0.161, 21.413], [5.686, 3.736, 17.405], [7.176, 5.089, 23.416], [4.369, 8.591, 23.37], [9.336, 6.738, 19.366], [4.327, 6.842, 21.414], [4.43, 6.712, 19.249], [8.325, -0.161, 22.99], [1.604, -0.162, 21.609], [0.491, 8.586, 21.894], [10.835, 5.225, 19.815], [9.538, 3.256, 19.119], [10.633, -0.192, 17.702], [5.738, 1.588, 21.892], [5.268, -0.264, 17.451], [8.035, 8.227, 19.019], [10.747, 1.37, 19.79], [1.602, 3.339, 21.613], [1.929, 5.086, 23.431], [4.372, 5.089, 23.367], [10.6, 8.576, 19.76], [7.177, 8.589, 23.418], [2.509, 7.142, 18.826], [5.302, 8.628, 19.612], [9.574, 3.344, 21.408], [4.325, 3.342, 21.41], [9.617, 5.088, 23.372], [8.339, 1.675, 19.371], [1.604, 6.833, 21.612], [6.682, 8.774, 17.573], [5.738, 8.589, 21.895], [5.467, 5.385, 16.055], [2.119, 8.196, 16.244], [6.854, 6.84, 21.602], [3.241, -0.328, 15.832], [8.345, 5.905, 13.114], [7.372, 1.386, 15.247], [6.129, 4.469, 10.211], [0.545, 2.516, 10.666], [5.613, 5.153, 19.852], [9.35, 5.114, 16.223], [9.588, 1.034, 15.806], [0.42, 1.772, 14.1], [7.232, 5.233, 15.105], [3.376, 1.884, 18.936], [9.943, 6.246, 14.449], [0.989, 3.33, 18.378], [2.212, 6.585, 14.681], [7.03, 1.826, 17.453], [4.737, 7.163, 14.861], [2.402, 3.152, 14.751], [1.876, 9.95, 14.144]]}, "notes_on_the_results": {"known_limit": "Where our DFT code holds a lanthanide's 4f shell in the core, it uses pslibrary's PAW files with an added f projector. That projector was set by agreement with VASP, so a repeat in VASP isn't wholly independent. "}, "run_times": ["melt and quench of 2 cells with the learned potential PET-MAD, 64 runs (162 atoms): 2,143 to 5,808 s each on 4 vCPUs (AMD EPYC, Intel Xeon).", "r²SCAN relaxation in our DFT code, 128 runs (162 atoms): 126 to 911 s each on 16 vCPUs (AMD EPYC, Intel Xeon).", "HSE06 single point in our DFT code, 4 runs (162 atoms): 661 to 1,191 s each on 16 vCPUs (AMD EPYC, Intel Xeon)."]}